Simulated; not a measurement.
{"series": "A free film of ZrO2 with faces that come from the fluorite cube's {100}, 6 layers of cations thick, at its crystal's own lattice, with 2 × (O replaced by NH) on each face of the cell", "what_changes": "the phase and its face", "about": "These values are gathered from the members' own records, and the series may have further members that aren't given here. A pair of members is compared in the methods that have both. The methods disagree on it if two put it in opposite orders, each by more than any stated margin, and it's otherwise too close to tell if one is within that margin. Signs are counted likewise. A percentage is null where the mean size is within the margin. Agreement between methods doesn't show that they're right.", "quantities": [{"quantity": "the mean surface energy of its two faces, against free NH3 and H2O at 0 K, in J/m²", "methods_and_checks": ["Single points, in VASP unless another code is named, on r²SCAN+rVV10 structures that the learned potential PET-MAD searched, at 0 K with static nuclei. One-shot HSE06 is HSE06's energy and levels on r²SCAN+rVV10's orbitals, without self-consistency. It hasn't been checked against measurements. A search with twice the effort, from another seed, found a lower form, by over 0.02 J/m², in 3 of 34 films with an ending or moved ions that keep their phase. The largest gain was 0.09 J/m², or 8% of their mean surface energy. The records give the forms so found, but a film with no such start may have missed as much."], "members": [{"member": "antipolar orthorhombic (Pbca), (100)", "note": "The bare film that its change counts from is only metastable, 0.33 J/m² over one that has left the phase, in r²SCAN+rVV10.", "r²SCAN+rVV10": 3.223, "r²SCAN": 3.019, "PBEsol": 2.684, "LDA": 2.878, "one-shot HSE06": 2.761, "HSE06": 2.758}, {"member": "monoclinic (P2₁/c), (001)", "r²SCAN+rVV10": 3.079, "r²SCAN": 2.88, "PBEsol": 2.667, "LDA": 2.93, "one-shot HSE06": 2.648, "HSE06": 2.651}, {"member": "monoclinic (P2₁/c), (010)", "r²SCAN+rVV10": 2.892, "r²SCAN": 2.726, "PBEsol": 2.499, "LDA": 2.725, "one-shot HSE06": 2.512, "HSE06": 2.515}, {"member": "monoclinic (P2₁/c), (100)", "r²SCAN+rVV10": 2.977, "r²SCAN": 2.796, "PBEsol": 2.506, "LDA": 2.707, "one-shot HSE06": 2.578, "HSE06": 2.578}, {"member": "polar orthorhombic (Pca2₁), (001)", "note": "It has left its phase, as it was cut, and its middle fits the monoclinic (P2₁/c) crystal."}, {"member": "polar orthorhombic (Pca2₁), (010)", "note": "The bare film that its change counts from is only metastable, 0.37 J/m² over one that has left the phase, in r²SCAN+rVV10.", "r²SCAN+rVV10": 3.193, "r²SCAN": 2.998, "PBEsol": 2.663, "LDA": 2.854, "one-shot HSE06": 2.75, "HSE06": 2.749}, {"member": "polar orthorhombic (Pca2₁), (100)", "note": "The bare film that its change counts from is only metastable, 0.03 J/m² over one that has left the phase, in r²SCAN+rVV10.", "r²SCAN+rVV10": 3.144, "r²SCAN": 2.933, "PBEsol": 2.689, "LDA": 2.942, "one-shot HSE06": 2.668, "HSE06": 2.671}, {"member": "tetragonal (P4₂/nmc), (001)", "note": "The bare film that its change counts from is only metastable, 0.03 J/m² over one that has left the phase, in r²SCAN+rVV10.", "r²SCAN+rVV10": 3.071, "r²SCAN": 2.861, "PBEsol": 2.634, "LDA": 2.903, "one-shot HSE06": 2.609, "HSE06": 2.613}, {"member": "tetragonal (P4₂/nmc), (110)", "note": "A film that we count as having left this phase is 0.33 J/m² lower in r²SCAN+rVV10. Any faces with which it leaves its phase are passed over, so its faces needn't be those that it has at other thicknesses. The bare film that its change counts from is only metastable, 0.54 J/m² over one that has left the phase, in r²SCAN+rVV10.", "r²SCAN+rVV10": 3.241, "r²SCAN": 3.027, "PBEsol": 2.794, "LDA": 3.079, "one-shot HSE06": 2.786, "HSE06": 2.788}], "agreement": {"margin": 0.02, "all methods": {"on_each_member's_sign": {"agree": 8, "disagree": 0}, "on_each_pair's_order": {"agree": 17, "disagree": 6, "too_close_to_tell": 5}}, "r²SCAN against r²SCAN+rVV10": {"on_each_member's_sign": {"agree": 8, "disagree": 0}, "on_each_pair's_order": {"agree": 26, "disagree": 0, "too_close_to_tell": 2}, "mean_difference": -0.198, "mean_absolute_difference_as_percent_of_the_mean_size": 6.4, "mean_absolute_difference_in_changes_between_members_as_percent_of_their_mean_size": 13.1}, "PBEsol against r²SCAN+rVV10": {"on_each_member's_sign": {"agree": 8, "disagree": 0}, "on_each_pair's_order": {"agree": 21, "disagree": 1, "too_close_to_tell": 6}, "mean_difference": -0.461, "mean_absolute_difference_as_percent_of_the_mean_size": 14.8, "mean_absolute_difference_in_changes_between_members_as_percent_of_their_mean_size": 42.0}, "LDA against r²SCAN+rVV10": {"on_each_member's_sign": {"agree": 8, "disagree": 0}, "on_each_pair's_order": {"agree": 18, "disagree": 6, "too_close_to_tell": 4}, "mean_difference": -0.225, "mean_absolute_difference_as_percent_of_the_mean_size": 7.3, "mean_absolute_difference_in_changes_between_members_as_percent_of_their_mean_size": 63.4}, "one-shot HSE06 against r²SCAN+rVV10": {"on_each_member's_sign": {"agree": 8, "disagree": 0}, "on_each_pair's_order": {"agree": 24, "disagree": 0, "too_close_to_tell": 4}, "mean_difference": -0.439, "mean_absolute_difference_as_percent_of_the_mean_size": 14.1, "mean_absolute_difference_in_changes_between_members_as_percent_of_their_mean_size": 26.6}, "HSE06 against r²SCAN+rVV10": {"on_each_member's_sign": {"agree": 8, "disagree": 0}, "on_each_pair's_order": {"agree": 24, "disagree": 0, "too_close_to_tell": 4}, "mean_difference": -0.437, "mean_absolute_difference_as_percent_of_the_mean_size": 14.1, "mean_absolute_difference_in_changes_between_members_as_percent_of_their_mean_size": 26.8}}}, {"quantity": "the film's energy over the compound's usual crystal, against free NH3 and H2O at 0 K, in meV per cation", "methods_and_checks": ["Single points, in VASP unless another code is named, on r²SCAN+rVV10 structures that the learned potential PET-MAD searched, at 0 K with static nuclei. One-shot HSE06 is HSE06's energy and levels on r²SCAN+rVV10's orbitals, without self-consistency. It hasn't been checked against measurements. A search with twice the effort, from another seed, found a lower form, by over 0.02 J/m², in 3 of 34 films with an ending or moved ions that keep their phase. The largest gain was 0.09 J/m², or 8% of their mean surface energy. The records give the forms so found, but a film with no such start may have missed as much."], "members": [{"member": "antipolar orthorhombic (Pbca), (100)", "note": "The bare film that its change counts from is only metastable, 0.33 J/m² over one that has left the phase, in r²SCAN+rVV10.", "r²SCAN+rVV10": 918.3, "r²SCAN": 880.2, "PBEsol": 788.3, "LDA": 827.7, "one-shot HSE06": 823.0, "HSE06": 823.0}, {"member": "monoclinic (P2₁/c), (001)", "r²SCAN+rVV10": 859.9, "r²SCAN": 804.3, "PBEsol": 744.9, "LDA": 818.3, "one-shot HSE06": 739.4, "HSE06": 740.3}, {"member": "monoclinic (P2₁/c), (010)", "r²SCAN+rVV10": 806.3, "r²SCAN": 759.8, "PBEsol": 696.6, "LDA": 759.7, "one-shot HSE06": 700.4, "HSE06": 701.2}, {"member": "monoclinic (P2₁/c), (100)", "r²SCAN+rVV10": 857.5, "r²SCAN": 805.5, "PBEsol": 722.0, "LDA": 779.7, "one-shot HSE06": 742.8, "HSE06": 742.7}, {"member": "polar orthorhombic (Pca2₁), (001)", "note": "It has left its phase, as it was cut, and its middle fits the monoclinic (P2₁/c) crystal.", "r²SCAN+rVV10": 873.0, "r²SCAN": 819.9, "PBEsol": 757.0, "LDA": 825.6, "one-shot HSE06": 756.8, "HSE06": 757.6}, {"member": "polar orthorhombic (Pca2₁), (010)", "note": "The bare film that its change counts from is only metastable, 0.37 J/m² over one that has left the phase, in r²SCAN+rVV10.", "r²SCAN+rVV10": 925.5, "r²SCAN": 886.2, "PBEsol": 795.1, "LDA": 836.1, "one-shot HSE06": 829.5, "HSE06": 829.3}, {"member": "polar orthorhombic (Pca2₁), (100)", "note": "The bare film that its change counts from is only metastable, 0.03 J/m² over one that has left the phase, in r²SCAN+rVV10.", "r²SCAN+rVV10": 876.5, "r²SCAN": 835.3, "PBEsol": 772.3, "LDA": 827.8, "one-shot HSE06": 776.8, "HSE06": 777.8}, {"member": "tetragonal (P4₂/nmc), (001)", "note": "The bare film that its change counts from is only metastable, 0.03 J/m² over one that has left the phase, in r²SCAN+rVV10.", "r²SCAN+rVV10": 886.5, "r²SCAN": 849.0, "PBEsol": 786.8, "LDA": 835.1, "one-shot HSE06": 797.9, "HSE06": 797.8}, {"member": "tetragonal (P4₂/nmc), (110)", "note": "A film that we count as having left this phase is 0.33 J/m² lower in r²SCAN+rVV10. Any faces with which it leaves its phase are passed over, so its faces needn't be those that it has at other thicknesses. The bare film that its change counts from is only metastable, 0.54 J/m² over one that has left the phase, in r²SCAN+rVV10.", "r²SCAN+rVV10": 952.8, "r²SCAN": 912.8, "PBEsol": 847.6, "LDA": 902.2, "one-shot HSE06": 863.2, "HSE06": 862.6}], "agreement": {"margin": 3.0, "all methods": {"on_each_member's_sign": {"agree": 9, "disagree": 0}, "on_each_pair's_order": {"agree": 30, "disagree": 2, "too_close_to_tell": 4}}, "r²SCAN against r²SCAN+rVV10": {"on_each_member's_sign": {"agree": 9, "disagree": 0}, "on_each_pair's_order": {"agree": 35, "disagree": 0, "too_close_to_tell": 1}, "mean_difference": -44.8, "mean_absolute_difference_as_percent_of_the_mean_size": 5.1, "mean_absolute_difference_in_changes_between_members_as_percent_of_their_mean_size": 16.2}, "PBEsol against r²SCAN+rVV10": {"on_each_member's_sign": {"agree": 9, "disagree": 0}, "on_each_pair's_order": {"agree": 34, "disagree": 0, "too_close_to_tell": 2}, "mean_difference": -116.0, "mean_absolute_difference_as_percent_of_the_mean_size": 13.1, "mean_absolute_difference_in_changes_between_members_as_percent_of_their_mean_size": 30.2}, "LDA against r²SCAN+rVV10": {"on_each_member's_sign": {"agree": 9, "disagree": 0}, "on_each_pair's_order": {"agree": 30, "disagree": 1, "too_close_to_tell": 5}, "mean_difference": -60.5, "mean_absolute_difference_as_percent_of_the_mean_size": 6.8, "mean_absolute_difference_in_changes_between_members_as_percent_of_their_mean_size": 42.1}, "one-shot HSE06 against r²SCAN+rVV10": {"on_each_member's_sign": {"agree": 9, "disagree": 0}, "on_each_pair's_order": {"agree": 35, "disagree": 0, "too_close_to_tell": 1}, "mean_difference": -103.0, "mean_absolute_difference_as_percent_of_the_mean_size": 11.6, "mean_absolute_difference_in_changes_between_members_as_percent_of_their_mean_size": 27.8}, "HSE06 against r²SCAN+rVV10": {"on_each_member's_sign": {"agree": 9, "disagree": 0}, "on_each_pair's_order": {"agree": 35, "disagree": 0, "too_close_to_tell": 1}, "mean_difference": -103.0, "mean_absolute_difference_as_percent_of_the_mean_size": 11.6, "mean_absolute_difference_in_changes_between_members_as_percent_of_their_mean_size": 26.8}}}, {"quantity": "the film's gap, in eV", "methods_and_checks": ["Single points, in VASP unless another code is named, on r²SCAN+rVV10 structures that the learned potential PET-MAD searched, at 0 K with static nuclei. One-shot HSE06 is HSE06's energy and levels on r²SCAN+rVV10's orbitals, without self-consistency. The crystals' ionisation energies in HSE06, one-shot or self-consistent, against 9 from photoemission on oxides and GaN: 7% off on average (our mark is 10%), and 3 are too large in size; the changes between them are 71% off (mark 50%), and 24 of 27 go the right way. This missed our marks. A search with twice the effort, from another seed, found a lower form, by over 0.02 J/m², in 3 of 34 films with an ending or moved ions that keep their phase. The largest gain was 0.09 J/m², or 8% of their mean surface energy. The records give the forms so found, but a film with no such start may have missed as much. With hydrogen on the faces, the levels depend on which of several nearly tied arrangements is lowest. In 33 of our first 94 watered films with several forms, those within 0.1 eV of each other differed by over 0.5 eV in the vacuum's step, and by up to 1.9 eV, or 30% of an ionisation energy. One-shot gaps are wider than self-consistent ones by 10% in TiO2, 32% in CeO2, and within 5% of them in our other compounds that had both."], "members": [{"member": "antipolar orthorhombic (Pbca), (100)", "note": "The bare film that its change counts from is only metastable, 0.33 J/m² over one that has left the phase, in r²SCAN+rVV10.", "r²SCAN+rVV10": 3.67, "one-shot HSE06": 4.67, "HSE06": 4.61}, {"member": "monoclinic (P2₁/c), (001)", "r²SCAN+rVV10": 3.51, "one-shot HSE06": 4.48, "HSE06": 4.4}, {"member": "monoclinic (P2₁/c), (010)", "r²SCAN+rVV10": 3.94, "one-shot HSE06": 5.03, "HSE06": 4.94}, {"member": "monoclinic (P2₁/c), (100)", "r²SCAN+rVV10": 3.8, "one-shot HSE06": 4.84, "HSE06": 4.78}, {"member": "polar orthorhombic (Pca2₁), (001)", "note": "It has left its phase, as it was cut, and its middle fits the monoclinic (P2₁/c) crystal.", "r²SCAN+rVV10": 3.6, "one-shot HSE06": 4.54, "HSE06": 4.43}, {"member": "polar orthorhombic (Pca2₁), (010)", "note": "The bare film that its change counts from is only metastable, 0.37 J/m² over one that has left the phase, in r²SCAN+rVV10.", "r²SCAN+rVV10": 3.67, "one-shot HSE06": 4.66, "HSE06": 4.6}, {"member": "polar orthorhombic (Pca2₁), (100)", "note": "The bare film that its change counts from is only metastable, 0.03 J/m² over one that has left the phase, in r²SCAN+rVV10.", "r²SCAN+rVV10": 3.31, "one-shot HSE06": 4.29, "HSE06": 4.21}, {"member": "tetragonal (P4₂/nmc), (001)", "note": "The bare film that its change counts from is only metastable, 0.03 J/m² over one that has left the phase, in r²SCAN+rVV10.", "r²SCAN+rVV10": 3.09, "one-shot HSE06": 4.06, "HSE06": 3.98}, {"member": "tetragonal (P4₂/nmc), (110)", "note": "A film that we count as having left this phase is 0.33 J/m² lower in r²SCAN+rVV10. Any faces with which it leaves its phase are passed over, so its faces needn't be those that it has at other thicknesses. The bare film that its change counts from is only metastable, 0.54 J/m² over one that has left the phase, in r²SCAN+rVV10.", "r²SCAN+rVV10": 3.25, "one-shot HSE06": 4.25, "HSE06": 4.16}], "agreement": {"margin": 0.05, "all methods": {"on_each_member's_sign": {"agree": 9, "disagree": 0}, "on_each_pair's_order": {"agree": 33, "disagree": 0, "too_close_to_tell": 3}}, "one-shot HSE06 against r²SCAN+rVV10": {"on_each_member's_sign": {"agree": 9, "disagree": 0}, "on_each_pair's_order": {"agree": 34, "disagree": 0, "too_close_to_tell": 2}, "mean_difference": 0.998, "mean_absolute_difference_as_percent_of_the_mean_size": 28.2, "mean_absolute_difference_in_changes_between_members_as_percent_of_their_mean_size": 15.0}, "HSE06 against r²SCAN+rVV10": {"on_each_member's_sign": {"agree": 9, "disagree": 0}, "on_each_pair's_order": {"agree": 33, "disagree": 0, "too_close_to_tell": 3}, "mean_difference": 0.919, "mean_absolute_difference_as_percent_of_the_mean_size": 26.0, "mean_absolute_difference_in_changes_between_members_as_percent_of_their_mean_size": 18.2}}}, {"quantity": "the crystal's ionisation energy through the film's faces, as their mean, in eV", "methods_and_checks": ["Single points, in VASP unless another code is named, on r²SCAN+rVV10 structures that the learned potential PET-MAD searched, at 0 K with static nuclei. One-shot HSE06 is HSE06's energy and levels on r²SCAN+rVV10's orbitals, without self-consistency. The crystals' ionisation energies in HSE06, one-shot or self-consistent, against 9 from photoemission on oxides and GaN: 7% off on average (our mark is 10%), and 3 are too large in size; the changes between them are 71% off (mark 50%), and 24 of 27 go the right way. This missed our marks. A search with twice the effort, from another seed, found a lower form, by over 0.02 J/m², in 3 of 34 films with an ending or moved ions that keep their phase. The largest gain was 0.09 J/m², or 8% of their mean surface energy. The records give the forms so found, but a film with no such start may have missed as much. With hydrogen on the faces, the levels depend on which of several nearly tied arrangements is lowest. In 33 of our first 94 watered films with several forms, those within 0.1 eV of each other differed by over 0.5 eV in the vacuum's step, and by up to 1.9 eV, or 30% of an ionisation energy. One-shot gaps are wider than self-consistent ones by 10% in TiO2, 32% in CeO2, and within 5% of them in our other compounds that had both."], "members": [{"member": "antipolar orthorhombic (Pbca), (100)", "note": "The bare film that its change counts from is only metastable, 0.33 J/m² over one that has left the phase, in r²SCAN+rVV10.", "r²SCAN+rVV10": 6.3, "one-shot HSE06": 7.05, "HSE06": 6.99}, {"member": "monoclinic (P2₁/c), (001)", "r²SCAN+rVV10": 5.9, "one-shot HSE06": 6.63, "HSE06": 6.53}, {"member": "monoclinic (P2₁/c), (010)", "r²SCAN+rVV10": 5.95, "one-shot HSE06": 6.68, "HSE06": 6.59}, {"member": "monoclinic (P2₁/c), (100)", "r²SCAN+rVV10": 6.16, "one-shot HSE06": 6.89, "HSE06": 6.82}, {"member": "polar orthorhombic (Pca2₁), (001)", "note": "It has left its phase, as it was cut, and its middle fits the monoclinic (P2₁/c) crystal."}, {"member": "polar orthorhombic (Pca2₁), (010)", "note": "The bare film that its change counts from is only metastable, 0.37 J/m² over one that has left the phase, in r²SCAN+rVV10.", "r²SCAN+rVV10": 6.19, "one-shot HSE06": 6.94, "HSE06": 6.88}, {"member": "polar orthorhombic (Pca2₁), (100)", "note": "The bare film that its change counts from is only metastable, 0.03 J/m² over one that has left the phase, in r²SCAN+rVV10.", "r²SCAN+rVV10": 5.93, "one-shot HSE06": 6.67, "HSE06": 6.58}, {"member": "tetragonal (P4₂/nmc), (001)", "note": "The bare film that its change counts from is only metastable, 0.03 J/m² over one that has left the phase, in r²SCAN+rVV10.", "r²SCAN+rVV10": 6.16, "one-shot HSE06": 6.88, "HSE06": 6.81}, {"member": "tetragonal (P4₂/nmc), (110)", "note": "A film that we count as having left this phase is 0.33 J/m² lower in r²SCAN+rVV10. Any faces with which it leaves its phase are passed over, so its faces needn't be those that it has at other thicknesses. The bare film that its change counts from is only metastable, 0.54 J/m² over one that has left the phase, in r²SCAN+rVV10.", "r²SCAN+rVV10": 6.19, "one-shot HSE06": 6.91, "HSE06": 6.83}], "agreement": {"margin": 0.05, "all methods": {"on_each_member's_sign": {"agree": 8, "disagree": 0}, "on_each_pair's_order": {"agree": 19, "disagree": 0, "too_close_to_tell": 9}}, "one-shot HSE06 against r²SCAN+rVV10": {"on_each_member's_sign": {"agree": 8, "disagree": 0}, "on_each_pair's_order": {"agree": 19, "disagree": 0, "too_close_to_tell": 9}, "mean_difference": 0.734, "mean_absolute_difference_as_percent_of_the_mean_size": 12.0, "mean_absolute_difference_in_changes_between_members_as_percent_of_their_mean_size": 8.1}, "HSE06 against r²SCAN+rVV10": {"on_each_member's_sign": {"agree": 8, "disagree": 0}, "on_each_pair's_order": {"agree": 19, "disagree": 0, "too_close_to_tell": 9}, "mean_difference": 0.656, "mean_absolute_difference_as_percent_of_the_mean_size": 10.8, "mean_absolute_difference_in_changes_between_members_as_percent_of_their_mean_size": 15.1}}}, {"quantity": "the energy of the change from the bare film, against free NH3 and H2O at 0 K, in eV for each (O replaced by NH)", "methods_and_checks": ["Single points, in VASP unless another code is named, on r²SCAN+rVV10 structures that the learned potential PET-MAD searched, at 0 K with static nuclei. One-shot HSE06 is HSE06's energy and levels on r²SCAN+rVV10's orbitals, without self-consistency. It hasn't been checked against measurements. A search with twice the effort, from another seed, found a lower form, by over 0.02 J/m², in 3 of 34 films with an ending or moved ions that keep their phase. The largest gain was 0.09 J/m², or 8% of their mean surface energy. The records give the forms so found, but a film with no such start may have missed as much."], "members": [{"member": "antipolar orthorhombic (Pbca), (100)", "note": "The bare film that its change counts from is only metastable, 0.33 J/m² over one that has left the phase, in r²SCAN+rVV10.", "r²SCAN+rVV10": 0.923, "r²SCAN": 0.953, "PBEsol": 0.8, "LDA": 0.776, "one-shot HSE06": 0.84, "HSE06": 0.841}, {"member": "monoclinic (P2₁/c), (001)", "r²SCAN+rVV10": 1.05, "r²SCAN": 1.089, "PBEsol": 0.939, "LDA": 0.914, "one-shot HSE06": 0.982, "HSE06": 0.984}, {"member": "monoclinic (P2₁/c), (010)", "r²SCAN+rVV10": 1.079, "r²SCAN": 1.119, "PBEsol": 0.977, "LDA": 0.958, "one-shot HSE06": 1.018, "HSE06": 1.019}, {"member": "monoclinic (P2₁/c), (100)", "r²SCAN+rVV10": 0.886, "r²SCAN": 0.921, "PBEsol": 0.786, "LDA": 0.768, "one-shot HSE06": 0.823, "HSE06": 0.824}, {"member": "polar orthorhombic (Pca2₁), (010)", "note": "The bare film that its change counts from is only metastable, 0.37 J/m² over one that has left the phase, in r²SCAN+rVV10.", "r²SCAN+rVV10": 0.921, "r²SCAN": 0.95, "PBEsol": 0.798, "LDA": 0.774, "one-shot HSE06": 0.839, "HSE06": 0.839}, {"member": "polar orthorhombic (Pca2₁), (100)", "note": "The bare film that its change counts from is only metastable, 0.03 J/m² over one that has left the phase, in r²SCAN+rVV10.", "r²SCAN+rVV10": 1.107, "r²SCAN": 1.147, "PBEsol": 0.99, "LDA": 0.968, "one-shot HSE06": 1.041, "HSE06": 1.042}, {"member": "tetragonal (P4₂/nmc), (001)", "note": "The bare film that its change counts from is only metastable, 0.03 J/m² over one that has left the phase, in r²SCAN+rVV10.", "r²SCAN+rVV10": 1.147, "r²SCAN": 1.191, "PBEsol": 1.032, "LDA": 0.999, "one-shot HSE06": 1.08, "HSE06": 1.081}, {"member": "tetragonal (P4₂/nmc), (110)", "note": "A film that we count as having left this phase is 0.33 J/m² lower in r²SCAN+rVV10. Any faces with which it leaves its phase are passed over, so its faces needn't be those that it has at other thicknesses. The bare film that its change counts from is only metastable, 0.54 J/m² over one that has left the phase, in r²SCAN+rVV10.", "r²SCAN+rVV10": 0.911, "r²SCAN": 0.952, "PBEsol": 0.8, "LDA": 0.766, "one-shot HSE06": 0.826, "HSE06": 0.829}], "agreement": {"margin": 0.03, "all methods": {"on_each_member's_sign": {"agree": 8, "disagree": 0}, "on_each_pair's_order": {"agree": 20, "disagree": 0, "too_close_to_tell": 8}}, "r²SCAN against r²SCAN+rVV10": {"on_each_member's_sign": {"agree": 8, "disagree": 0}, "on_each_pair's_order": {"agree": 21, "disagree": 0, "too_close_to_tell": 7}, "mean_difference": 0.0372, "mean_absolute_difference_as_percent_of_the_mean_size": 3.7, "mean_absolute_difference_in_changes_between_members_as_percent_of_their_mean_size": 5.2}, "PBEsol against r²SCAN+rVV10": {"on_each_member's_sign": {"agree": 8, "disagree": 0}, "on_each_pair's_order": {"agree": 20, "disagree": 0, "too_close_to_tell": 8}, "mean_difference": -0.113, "mean_absolute_difference_as_percent_of_the_mean_size": 11.2, "mean_absolute_difference_in_changes_between_members_as_percent_of_their_mean_size": 8.5}, "LDA against r²SCAN+rVV10": {"on_each_member's_sign": {"agree": 8, "disagree": 0}, "on_each_pair's_order": {"agree": 20, "disagree": 0, "too_close_to_tell": 8}, "mean_difference": -0.138, "mean_absolute_difference_as_percent_of_the_mean_size": 13.7, "mean_absolute_difference_in_changes_between_members_as_percent_of_their_mean_size": 11.1}, "one-shot HSE06 against r²SCAN+rVV10": {"on_each_member's_sign": {"agree": 8, "disagree": 0}, "on_each_pair's_order": {"agree": 20, "disagree": 0, "too_close_to_tell": 8}, "mean_difference": -0.0719, "mean_absolute_difference_as_percent_of_the_mean_size": 7.2, "mean_absolute_difference_in_changes_between_members_as_percent_of_their_mean_size": 9.3}, "HSE06 against r²SCAN+rVV10": {"on_each_member's_sign": {"agree": 8, "disagree": 0}, "on_each_pair's_order": {"agree": 20, "disagree": 0, "too_close_to_tell": 8}, "mean_difference": -0.0706, "mean_absolute_difference_as_percent_of_the_mean_size": 7.0, "mean_absolute_difference_in_changes_between_members_as_percent_of_their_mean_size": 8.9}}}, {"quantity": "the mean surface stress, in N/m", "methods_and_checks": ["Single points, in VASP unless another code is named, on r²SCAN+rVV10 structures that the learned potential PET-MAD searched, at 0 K with static nuclei. One-shot HSE06 is HSE06's energy and levels on r²SCAN+rVV10's orbitals, without self-consistency. It hasn't been checked against measurements. A search with twice the effort, from another seed, found a lower form, by over 0.02 J/m², in 3 of 34 films with an ending or moved ions that keep their phase. The largest gain was 0.09 J/m², or 8% of their mean surface energy. The records give the forms so found, but a film with no such start may have missed as much."], "members": [{"member": "antipolar orthorhombic (Pbca), (100)", "note": "The bare film that its change counts from is only metastable, 0.33 J/m² over one that has left the phase, in r²SCAN+rVV10.", "r²SCAN+rVV10": -3.41}, {"member": "monoclinic (P2₁/c), (001)", "r²SCAN+rVV10": 0.29}, {"member": "monoclinic (P2₁/c), (010)", "r²SCAN+rVV10": 0.22}, {"member": "monoclinic (P2₁/c), (100)", "r²SCAN+rVV10": -1.1}, {"member": "polar orthorhombic (Pca2₁), (001)", "note": "It has left its phase, as it was cut, and its middle fits the monoclinic (P2₁/c) crystal."}, {"member": "polar orthorhombic (Pca2₁), (010)", "note": "The bare film that its change counts from is only metastable, 0.37 J/m² over one that has left the phase, in r²SCAN+rVV10.", "r²SCAN+rVV10": -3.05}, {"member": "polar orthorhombic (Pca2₁), (100)", "note": "The bare film that its change counts from is only metastable, 0.03 J/m² over one that has left the phase, in r²SCAN+rVV10.", "r²SCAN+rVV10": -2.29}, {"member": "tetragonal (P4₂/nmc), (001)", "note": "The bare film that its change counts from is only metastable, 0.03 J/m² over one that has left the phase, in r²SCAN+rVV10.", "r²SCAN+rVV10": -1.46}, {"member": "tetragonal (P4₂/nmc), (110)", "note": "A film that we count as having left this phase is 0.33 J/m² lower in r²SCAN+rVV10. Any faces with which it leaves its phase are passed over, so its faces needn't be those that it has at other thicknesses. The bare film that its change counts from is only metastable, 0.54 J/m² over one that has left the phase, in r²SCAN+rVV10.", "r²SCAN+rVV10": 0.59}]}, {"quantity": "the polar shift in the film's middle, as a percentage of the crystal's", "methods_and_checks": ["Single points, in VASP unless another code is named, on r²SCAN+rVV10 structures that the learned potential PET-MAD searched, at 0 K with static nuclei. One-shot HSE06 is HSE06's energy and levels on r²SCAN+rVV10's orbitals, without self-consistency. It hasn't been checked against measurements. A search with twice the effort, from another seed, found a lower form, by over 0.02 J/m², in 3 of 34 films with an ending or moved ions that keep their phase. The largest gain was 0.09 J/m², or 8% of their mean surface energy. The records give the forms so found, but a film with no such start may have missed as much. With hydrogen on the faces, the levels depend on which of several nearly tied arrangements is lowest. In 33 of our first 94 watered films with several forms, those within 0.1 eV of each other differed by over 0.5 eV in the vacuum's step, and by up to 1.9 eV, or 30% of an ionisation energy."], "members": [{"member": "polar orthorhombic (Pca2₁), (001)", "note": "It has left its phase, as it was cut, and its middle fits the monoclinic (P2₁/c) crystal."}, {"member": "polar orthorhombic (Pca2₁), (010)", "note": "The bare film that its change counts from is only metastable, 0.37 J/m² over one that has left the phase, in r²SCAN+rVV10.", "r²SCAN+rVV10": 110.0}, {"member": "polar orthorhombic (Pca2₁), (100)", "note": "The bare film that its change counts from is only metastable, 0.03 J/m² over one that has left the phase, in r²SCAN+rVV10.", "r²SCAN+rVV10": 94.0}]}]}